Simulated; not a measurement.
{"step": "MoCp2* + O* → Mo(Cp)* + cyclo[CH(O)CHCHCHCH]*", "abbreviations": {"Cp": "cyclopentadienyl, C5H5"}, "face": "Mo(111)", "about": "Part of a network of reactions for the thermal atomic layer deposition of Mo on itself. The slab was cut from the crystal at rev-vdW-DF2's lattice (a = 3.149 Å), and is 9.7 Å thick, with its lowest 50% of atoms held. In rev-vdW-DF2 its surface energy is 8% above that of the lowest face that was tried, (110). In rev-vdW-DF2's tests of this slab with Cl, CO and an adatom, a finer k-mesh than the energies' moved an energy of adsorption by up to 0.03 eV (1.5%), a wider cell (where the site was the same) by 0.010 eV (0.6%), and more held layers by 0.06 eV (3.7%), where the percentages are of those energies' mean size.", "method": "Plane-wave PAW DFT in our DFT code. rev-vdW-DF2 made the structures and vibrations, from starts that learned potentials proposed, and r²SCAN+rVV10, optB88-vdW and RPBE are single points on those structures. optB88-vdW is close kin to rev-vdW-DF2, so their agreement shows little, and RPBE has no dispersion, so it binds large fragments too weakly. A star marks what is adsorbed. Each fragment is alone in its cell on a clean face, where a film that grows is crowded and rough. Energies are electronic, with no zero-point energy unless they say so. The slab is Mo108, with its lowest 54 atoms held, in a cell of 1.55 nm² by 27.5 Å, with a dipole correction. Its k-mesh is 2×2 shifted for structures and 2×2 shifted for energies, which are extrapolated from a Gaussian smearing of 0.2 eV. Each energy had a search for lower electronic states. rev-vdW-DF2's also tested for a magnet, and the other methods have spin only where it found one. Wavenumbers are with the slab held still, so by the reduced mass the stretch of a bond to one of its atoms is too low, by up to about half where that atom is much the lighter. Reactants and products are each at their lowest found, and apart, from runs that aren't among those timed here. Atoms count as bonded within 1.22 times the sum of their covalent radii plus 0.1 Å, and hollows of different stacking aren't told apart.", "search": "The learned potential PET-MAD began 64 scans, and refined the lowest, which it also tried at 24 other places. Another learned potential climbed from 32 copies of the lowest tops. DFT tried 1 of the lowest paths, and a lower one may exist. Moves between sites and conformers are taken to be faster than the step. One calculator jumped between all these structures, which is the likely cause of any warning on its trajectory's energy.", "known_errors": ["Against 15 barriers of small molecules on Ru, Rh, Ir and NiAl, derived from measurements (three are those of functionals that match molecular beams, one of them RPBE), the mean absolute error was 0.41 eV (46% of the mean size) in rev-vdW-DF2, 0.50 (55%) in r²SCAN+rVV10, 0.35 (39%) in optB88-vdW and 0.16 (18%) in RPBE. On average rev-vdW-DF2 put the 7 from the gas 0.56 eV (77%) too low, the 5 splittings on the surface 0.29 eV (31%) too low and the 3 recombinations 0.28 eV (22%) too high. In rev-vdW-DF2, 29 differences between them of over 0.2 eV (0.87 on average) were 58% off, and 86% had the right sign. So rev-vdW-DF2 missed our pass mark (0.2 eV and 25%, with differences under 50% off and 85% right in sign). RPBE met it. Trends between faces are barely tested. No measured case had a halogen, a precursor or a large ligand, or was on Mo or a silicide.", "In all 26 whole reactions that were checked against tabulated enthalpies (of metal halides, carbonyls and RuO₄), all four methods put the way from the gaseous precursor to the film too far uphill, by a mean 1.6 to 1.9 eV a molecule (47% to 57% of the mean size). Their spread doesn't show this error, and how it's shared among the steps is unknown.", "A random 162 steps were searched again on PET-MAD alone, about three times as hard and from another seed. In rev-vdW-DF2 its top was over 0.1 eV lower (about 14% of a typical barrier) in 24, and that much higher in 11. Only 10 of the lower ones were converged saddles that lead to the products, and those were at most 0.5 eV lower.", "As a test of the program alone, VASP made r²SCAN+rVV10 single points on the same structures for 1099 steps of smaller fragments without spin. Its barriers differed from our DFT code's by a mean 0.004 eV (0.6% of their mean size), and by at most 0.03."], "outcome": "On the lowest proposed path DFT couldn't converge this step's saddle, so the barrier is only an estimate, which may be too high or too low. The top is no stationary point: DFT relaxed it with its reacting coordinates held where PET-MAD's path was highest, and with springs on any other bond within the adsorbate that was about to part. ", "reaction_energy_eV": {"rev-vdW-DF2": 0.78, "r²SCAN+rVV10": 0.83, "optB88-vdW": 0.69, "RPBE": 0.14, "range": "0.69 eV, 113% of their mean size (0.14 eV without RPBE)", "signs": "agree"}, "in_rev-vdW-DF2": {"apart": {"MoCp2*": "Mo to 7 Mo; C to 1 Mo (×7); C to 2 Mo (×2); H to 1 Mo", "O*": "O to 4 Mo", "Mo(Cp)*": "Mo to 7 Mo", "cyclo[CH(O)CHCHCHCH]*": "O to 1 Mo; C to 1 Mo (×2); C to 2 Mo (×2)"}, "at_the_top": {"bonds_to_the_slab_Å": {"Mo1–Mo(s)": [2.47, 2.55, 2.71, 2.78, 2.96, 3.02, 3.15], "C4–Mo(s)": [2.27], "C6–Mo(s)": [2.22], "C8–Mo(s)": [2.46, 2.52], "C10–Mo(s)": [2.43, 2.61], "C12–Mo(s)": [2.31], "C14–Mo(s)": [2.39], "C16–Mo(s)": [2.43], "C18–Mo(s)": [2.42], "C20–Mo(s)": [2.35], "O22–Mo(s)": [2.09, 2.09, 2.24]}, "own_bonds_Å": {"C2–C4": 1.5, "C4–C6": 1.46, "C6–C8": 1.44, "C2–C10": 1.5, "C8–C10": 1.5, "Mo1–C12": 2.51, "C12–C14": 1.44, "C14–C16": 1.42, "C16–C18": 1.43, "C12–C20": 1.44, "C18–C20": 1.42, "C2–O22": 1.78}, "bader_charge_e": -2.12, "bader_charges_e": {"Mo1": 0.14, "C2": 0.17, "C4": -0.25, "C6": -0.17, "C8": -0.24, "C10": -0.27, "C12": -0.25, "C14": -0.13, "C16": -0.12, "C18": -0.13, "C20": -0.12, "O22": -1.03}, "work_function_eV": {"clean": 4.27, "with_it": 3.66}, "d_band_centre_of_the_bonded_atoms_when_clean_eV": -0.17, "largest_move_of_a_slab_atom_Å": 0.39, "wavenumbers_cm-1": "352i 69 91 107 121 133 162 168 194 203 242 244 284 290 299 333 373 439 508 560 565 600 644 670 707 733 745 760 770 776 801 825 834 844 854 884 902 952 960 972 979 1013 1015 1031 1088 1097 1154 1197 1208 1231 1285 1314 1321 1348 1383 1388 2828 2878 2883 3003 3015 3079 3098 3121 3134 3145"}}, "notes": ["Whatever has over nine atoms other than H is in a wider cell than the rest. Each energy is taken against its own cell's clean slab."], "doubts": ["Some of these results are doubtful; see the notes after them."], "notes_on_the_results": {"doubts": ["MoCp2* has a ring that lies on the slab, and holds its Mo by only one carbon, so it's well on the way to splitting."]}, "run_times": ["a search for a fragment's poses with the learned potential PET-MAD (129 atoms): 2,123 s on 16 vCPUs (Intel Xeon).", "a search for a step's saddles with the learned potential PET-MAD (130 atoms): 4,338 s on 16 vCPUs (Intel Xeon).", "rev-vdW-DF2 search for a saddle and its ends in our DFT code, with the learned potential PET-MAD choosing the steps (130 atoms): 3,418 s on 16 vCPUs (AMD EPYC).", "rev-vdW-DF2 relaxation of a slab in our DFT code (108 atoms): 110 s on 16 vCPUs (AMD EPYC).", "rev-vdW-DF2 single point on a slab in our DFT code, with a search for lower electronic states, 3 runs (108 to 130 atoms): 54 to 822 s each on 16 vCPUs (AMD EPYC).", "r²SCAN+rVV10 single point on a slab in our DFT code, with a search for lower electronic states, 2 runs (108 to 130 atoms): 330 to 512 s each on 16 vCPUs (AMD EPYC, Intel Xeon).", "optB88-vdW single point on a slab in our DFT code, with a search for lower electronic states, 2 runs (108 to 130 atoms): 64 to 116 s each on 16 vCPUs (AMD EPYC).", "RPBE single point on a slab in our DFT code, with a search for lower electronic states, 2 runs (108 to 130 atoms): 67 to 70 s each on 16 vCPUs (AMD EPYC).", "searches for saddles and their ends with a learned potential, and not DFT (130 atoms): 24 s on one shared H100.", "rev-vdW-DF2 force constants of an adsorbate by finite differences in our DFT code, 4 runs (130 atoms): 1,177 to 5,638 s each on 16 vCPUs (AMD EPYC, Intel Xeon)."]}